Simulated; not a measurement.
{"formula": "Ti6Ru7Al16", "space_group": "Fm-3m", "property": "Bader charges", "method": {"name": "r²SCAN, with Bader's analysis of the density", "program": "our DFT code", "known_error": "In our tests on over 100 crystals, our DFT code's and VASP's mean charges of an element differed by 0.01 e in the median, and by about 0.3 e at most, in perchlorates, where our DFT code's match a calculation with all the electrons."}, "notes": ["Sites are numbered by element in the order of the structure's list, and are given only where an element's atoms differ by 0.05 e or more.", "A Bader charge is not an oxidation state: in a salt it's usually smaller, and in an alloy it also counts how the atoms share the space.", "Our own script averages the atoms' charges, and gives any maximum of the density on a bond between two like atoms of a non-metal or metalloid to those atoms.", "Electrons between the atoms, as in an electride, count as an atom's unless the density has a maximum there.", "The remaining notes are on the crystal's structure and ground state.", "r²SCAN can give a metal moments that are too large, or that the real one lacks, and can choose the wrong order."], "caution": "The crystal's structure or ground state is in some doubt; see the notes after the results.", "structure": {"cell": {"a": 12.073}, "sites": [["Ti", "24e", 0.2905, 0, 0], ["Ru", "4a", 0, 0, 0], ["Ru", "24d", 0, 0.25, 0.25], ["Al", "32f", 0.12, 0.12, 0.12], ["Al", "32f", 0.3414, 0.3414, 0.3414]], "relaxed_in": "r²SCAN", "starting_structure": "a calculated one from the Materials Project"}, "values": {"mean_charges_e": {"Ti": 1.21, "Ru": -4.56, "Al": 1.54}, "charges_of_unlike_sites_e": {"Ru1": -4.46, "Ru2": -4.58, "Al1": 1.69, "Al2": 1.39}, "mean_basin_volumes_Å3": {"Ti": 12.8, "Ru": 33.4, "Al": 8.1}}, "ground_state": {"method": "r²SCAN", "program": "our DFT code", "energy_above_hull_meV_per_atom": 97, "magnetic_order": "antiferromagnetic", "kind_of_order_is_decided_in_this_method": false}, "notes_on_the_results": {"notes": ["The remaining notes are on the crystal's structure and ground state.", "The magnetic order is undecided, since the lowest states are too close to rank with confidence.", "In its magnetic order, a distortion strains the crystal by up to 0.2% and shifts atoms by up to 0.01 Å, which is averaged out in the structure that is given."]}, "run_times": {"this_property": ["Our DFT code, r²SCAN single point with Bader charges (58 atoms, 108 k-points, spin-polarised): 2.2 min on 16 vCPUs (AMD EPYC)."]}}